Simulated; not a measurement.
{"formula": "Ag2AuAsSe4", "space_group": "I-4", "property": "relaxed structure and formation energy", "method": {"name": "r²SCAN+rVV10", "program": "dft"}, "notes": ["A learned potential took the relaxation's first steps, and DFT finished it. No distortion of lower symmetry was looked for, except any that an order of spins or orbitals brings, so the crystal may be unstable against one.", "The values with spin–orbit coupling rest on a further run, with no atom moved. All the others leave it out.", "The hull is built from a list of measured and predicted phases of these elements, in the same method. Most of those were relaxed by a learned potential and then loosely by DFT, which in a few left the potential's cell as it was.", "In our tests the cohesive energies of 22 transition metals missed by 0.4 eV per atom on average, and a compound carries its elements' errors in proportion.", "A label such as Ag1 counts that element's sites, in the structure's order.", "The formation energy is relative to fcc Ag, fcc Au, grey As and trigonal Se.", "Our list of phases has no other structure of this formula, so none was compared.", "r²SCAN+rVV10 puts Cu's and Ag's filled d levels too high, so such a compound's gap is typically 0.6 to 1.1 eV too narrow, and can close."], "caution": "Some of these results are doubtful; see the notes after them.", "structure": {"cell": {"a": 5.964, "c": 11.465}, "sites": [["Ag", "2a", 0, 0, 0], ["Ag", "2c", 0, 0.5, 0.25], ["Au", "2b", 0, 0, 0.5], ["As", "2d", 0, 0.5, 0.75], ["Se", "8g", 0.2276, 0.2656, 0.6298]], "relaxed_in": "r²SCAN+rVV10", "before_relaxation": {"source": "a calculated one from the Alexandria database", "space_group": "I-4", "cell": {"a": 6.03, "c": 11.806}, "sites": [["Ag", "2a", 0, 0, 0], ["Ag", "2c", 0, 0.5, 0.25], ["Au", "2b", 0, 0, 0.5], ["As", "2d", 0, 0.5, 0.75], ["Se", "8g", 0.2285, 0.2635, 0.6293]]}}, "values": {"formation_energy_eV_per_atom": -0.003, "energy_above_hull_meV_per_atom": 124, "cohesive_energy_eV_per_atom": 3.01, "band_gap_eV": 0.0, "states_at_fermi_level_per_eV_per_atom": 0.015, "unenhanced_sommerfeld_coefficient_mJ_per_K2_per_mol_of_atoms": 0.04, "density_g_per_cm3": 6.54, "volume_Å3_per_atom": 25.48, "magnetic_order": "none", "formation_energy_with_spin_orbit_eV_per_atom": 0.001, "band_gap_with_spin_orbit_eV": 0.0, "states_at_fermi_level_with_spin_orbit_per_eV_per_atom": 0.006, "dimensions_of_bonding": 3, "is_polar": false, "nearest_neighbours_Å": {"As–Se": 2.39, "Au–Se": 2.56, "Ag–Se": 2.61}, "neighbours": {"Ag1": "4 Se at 2.61 Å [AgSe₄ tetrahedron]", "Ag2": "4 Se at 2.65 Å [AgSe₄ tetrahedron, angles 106 to 117°]", "Au": "4 Se at 2.56 Å [AuSe₄ tetrahedron]", "As": "4 Se at 2.39 Å [AsSe₄ tetrahedron]", "Se": "1 As at 2.39 Å, 1 Au at 2.56 Å and 2 Ag at 2.61 and 2.65 Å"}, "lowest_mixture_of_other_formulas": [{"formula": "AgAsSe2", "space_group": "R-3", "share_of_atoms": 0.5, "formation_energy_eV_per_atom": -0.141, "structure_is_by_analogy": true}, {"formula": "AgAuSe2", "space_group": "C2/m", "share_of_atoms": 0.5, "formation_energy_eV_per_atom": -0.112, "structure_is_from": "Alexandria"}], "energy_above_that_mixture_meV_per_atom": 124}, "notes_on_the_results": {"notes": ["The states at the Fermi level are averaged over about 0.1 eV. The mesh of k-points doesn't resolve so few, so they and the Sommerfeld coefficient are only rough.", "Through its 4 Se, each Ag shares corners with 4 Ag (Ag–Se–Ag 104°), 4 Au and 4 As. Through its 4 Se, Au shares corners with 8 Ag and 4 As. Through its 4 Se, As shares corners with 8 Ag and 4 Au.", "No lower state came from starting with parallel spins.", "Any gap is under 0.05 eV, as the valence and conduction bands touch or nearly do.", "With spin–orbit coupling any gap is at most 0.02 eV."], "on_the_method": {"known_error": "On compounds with a large volume per atom in our tests, it missed measured formation enthalpies by 0.06 eV per atom and volumes by 1.7% on average. Its competing phases and elements may have used any of our builds. Put on one zero, their energies agreed within 0.13 meV per atom in nine of ten, but about one magnetic run in fifty ended in another state."}}, "run_times": {"relaxation_and_ground_state": ["The learned potential PET-MAD, first guess at the structure, which DFT may not use (8 atoms): 10 s on 4 vCPUs (Intel Xeon).", "r²SCAN+rVV10 single point, 5 runs (8 atoms): from 12 s (144 k-points, light settings) to 32 s (432 k-points) on 4 vCPUs (AMD EPYC), summing to 98 s.", "r²SCAN+rVV10 relaxation (8 atoms, 200 k-points, 5 steps): 16 s on 16 vCPUs (AMD EPYC).", "r²SCAN+rVV10 single point with band energies, 2 runs (8 atoms, 245 k-points): 15 s (bands at 150 k-points) and 35 s (bands at 542 k-points) on 16 vCPUs (AMD EPYC).", "r²SCAN+rVV10 single point with band energies, 2 runs (8 atoms, 245 k-points): 18 s (bands at 3 k-points) and 20 s (bands at 6 k-points) on 4 vCPUs (AMD EPYC).", "r²SCAN+rVV10 single point with density of states (8 atoms, 5×5×5 k-mesh, 10×10×10 k-mesh for the density of states): 19 s on 16 vCPUs (AMD EPYC).", "r²SCAN+rVV10+SOC single point with density of states (8 atoms, 5×5×5 k-mesh, 10×10×10 k-mesh for the density of states): 95 s on 16 vCPUs (AMD EPYC).", "r²SCAN+rVV10+SOC single point with band energies (8 atoms, 5×5×5 k-mesh, bands at 10 k-points): 15 s on 16 vCPUs (AMD EPYC).", "Together these used 62 vCPU-minutes."]}}